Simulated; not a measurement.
{"formula": "Mg3HgSe4", "space_group": "Pmn2_1", "property": "point defect", "of": {"defect": "Se vacancy", "site": ["Se", "2a", 0, 0.1767, 0.372]}, "method": {"name": "HSE06 supercell at one k-point, with the atoms held where r²SCAN+rVV10 left them after a search in PBEsol, and corrected for its size", "program": "VASP 6.6.1, with our DFT code for the band gap and the permittivities, and pydefect 0.10.1 for the correction", "known_error": "Seven anion vacancies' levels were 0.5 eV from measured ones on average."}, "notes": ["Charges from +2 to 0 were calculated, in a supercell of 48 atoms whose images lie 10.1 Å apart. There, at one mean-value k-point, away from Γ, VASP relaxed nine defect structures with PBEsol, and then, with r²SCAN+rVV10, the best at each charge that the defect held. A relaxation stops, often at its first step in the second functional, once it is predicted to gain under 4 meV more in the first or 8 meV in the second, and that gain is counted. One that runs out of steps may have up to 50 meV left. The size correction (after Kumagai and Oba) uses a static permittivity of 8.5 to 9.2 by axis. Of three sites it is on the one that is lowest at a charge of +2, by 0.00 and 0.33 eV in PBEsol. Its other charges were started only there, and on another site its levels may differ.", "Only the nearest neighbours are listed, so longer bonds may be left out.", "The remaining notes are on the crystal's structure and ground state.", "The gap in r²SCAN+rVV10 is typically 20 to 30% too narrow, by our tests."], "caution": "Some of these results are doubtful; see the notes after them.", "values": {"host_band_gap_eV": 2.57, "stable_charges": [2, 0], "further_charges_may_be_stable": true, "transition_levels": [{"charges": "+2/0", "above_valence_band_eV": 1.44, "below_conduction_band_eV": 1.13}]}, "structure": {"cell": {"a": 8.466, "b": 7.33, "c": 6.896}, "sites": [["Mg", "2a", 0, 0.1674, 0], ["Mg", "4b", 0.2496, 0.3337, 0.4996], ["Hg", "2a", 0, 0.833, 0.5028], ["Se", "2a", 0, 0.1767, 0.372], ["Se", "2a", 0, 0.8342, 0.8905], ["Se", "4b", 0.2425, 0.3378, 0.8718]], "relaxed_in": "r²SCAN+rVV10", "starting_structure": "a calculated one from the Alexandria database"}, "ground_state": {"method": "r²SCAN+rVV10", "program": "our DFT code", "energy_above_hull_meV_per_atom": 30, "magnetic_order": "none"}, "notes_on_the_results": {"notes": ["VASP then ran HSE06 on four of the defect's structures and on the perfect cell, with the atoms held. Those are the states that were stable in r²SCAN or might become so, and the hybrid hasn't tested any other charge. The valence-band top is the perfect cell's highest level, moved by r²SCAN's step from its k-point to the true top, and the gap of 2.6 eV is HSE06's by our DFT code. These values leave out spin–orbit coupling, which narrows the ground state's gap by 0.10 eV.", "As the Fermi level rises through the gap, the defect's charge goes from +2 to 0. (+2/0) lies 1.44 eV above the valence-band top and 1.13 eV below the conduction-band bottom. It takes more than one electron at once (negative U), and there the charge +1 lies 0.48 eV higher. No negative state was found to be stable in the gap.", "Counting from the valence-band top, the study from r²SCAN+rVV10's energies, in the same gap, has (+2/0) at 1.22 eV.", "At a charge of +2, one Mg atom nearby moves 1.3 Å away from the site, and then has 4 Se at 2.51 to 2.83 Å. At a charge of 0, one Hg atom nearby moves 1.3 Å towards the site, and then has 3 Se at 3.09 to 3.16 Å and 3 Mg at 3.11 to 3.42 Å.", "No run was made at a negative charge, since the search stops where PBEsol shows no level of the defect's own for more electrons, so such a state isn't ruled out.", "HSE06 often makes so wide a gap too narrow, by a few tenths of an eV or, in the widest, by over 2 eV, so levels may lie further from one edge or both than is given, and one just inside the true gap may be missed."]}, "run_times": {"this_property": ["Our DFT code, r²SCAN single point, 2 runs (16 atoms): 12 s (24 k-points) and 42 s (96 k-points) on 4 vCPUs (AMD EPYC).", "Our DFT code, r²SCAN single point with band energies (16 atoms, 24 k-points, bands at 54 k-points): 20 s on 16 vCPUs (AMD EPYC).", "Our DFT code, r²SCAN single point with band energies, 2 runs (16 atoms): 24 s (24 k-points, bands at 9 k-points) and 34 s (54 k-points, bands at 4 k-points) on 4 vCPUs (AMD EPYC).", "Our DFT code, HSE06 single point with band energies (16 atoms, 36 k-points, bands at 1 k-point): 3.1 min on 16 vCPUs (AMD EPYC).", "Our DFT code, r²SCAN DFPT Γ-point phonons, permittivity and Born charges with their ground state (16 atoms, 36 k-points, further k-points of its own for the field's response): 2.1 min on 16 vCPUs (AMD EPYC).", "pydefect, finite-size charge corrections, 14 runs: 2 to 3 s each on 4 vCPUs, summing to 36 s.", "Its runs, timed or not, include those on the perfect crystal, and the semilocal search for the defect's structures."]}}